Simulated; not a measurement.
{"formula": "Nb3Fe5Co3Al", "space_group": "P3m1", "property": "orbital make-up of the electronic states", "method": {"name": "r²SCAN, with Löwdin's projections of the states", "program": "our DFT code", "known_error": "In our tests on 61 crystals, our DFT code and VASP agreed within 0.05 eV on a centre and 1 point on a share nine times in ten, but another choice of orbitals often changes a share by 10 to 60% of itself, and typically moves a centre by 0.1 eV, or by 0.3 for an early metal's d and 0.7 for a metal's p."}, "notes": ["Our DFT code projects the states on free atoms' orbitals, made orthogonal by Löwdin's method, and our own script averages over energy, so counts and shares are approximate.", "A shell's centre is the mean energy of the middle 80% of its filled states, over all its element's atoms, and its marks are the means around their 10% and 90% points. Its count includes its share of the bonds, so a formally empty shell has one too.", "Energies are from the Fermi level, and states are counted down to −12 eV, or −17 for Nb 4d and Al 3p. A shell may have gaps between its marks, so its centre is a mean and needn't be a level. Weight in a distant band can pull a mark far out, and the centre too.", "Densities of states are of both spins, and are converged to about 5%, except beside narrow peaks and in dips. Those at the Fermi level are averaged over about 0.1 eV, so beside a steep edge they take in its tail.", "The rest of the states lies in shells that aren't named, such as most elements' outer s, or in no orbital, as between the atoms. Most metals' empty p shells aren't projected on, so their neighbours' counts and shares take in part of that weight.", "The remaining notes are on the crystal's structure and ground state.", "r²SCAN puts the magnetic metals Cr, Fe and Co too low in energy beside many of their compounds, so one that has been made can seem unstable, most of all where that element is among its competing phases.", "r²SCAN can give a metal moments that are too large, or that the real one lacks, and can choose the wrong order."], "values": {"filled_shells": {"Nb 4d": {"electrons_per_atom": 4.4, "centre_eV": -2.53, "lower_mark_eV": -4.9, "upper_mark_eV": -0.4}, "Fe 3d": {"electrons_per_atom": 6.7, "centre_eV": -2.66, "lower_mark_eV": -4.6, "upper_mark_eV": -0.9}, "Co 3d": {"electrons_per_atom": 7.8, "centre_eV": -2.55, "lower_mark_eV": -4.4, "upper_mark_eV": -0.8}, "Al 3p": {"electrons_per_atom": 2.6, "centre_eV": -3.6, "lower_mark_eV": -6.1, "upper_mark_eV": -0.9}}, "states_at_the_fermi_level_per_eV_per_atom": 0.95, "mean_states_per_eV_per_atom_in_ranges_from_the_fermi_level": {"−1.5 to 0 eV": 1.03, "−0.3 to 0 eV": 0.98, "0 to 0.3 eV": 0.91, "0 to 1.5 eV": 0.91}, "shares_at_the_fermi_level_percent": {"Nb 4d": 38, "Co 3d": 30, "Fe 3d": 23, "Al 3p": 2, "the rest": 7}, "states_at_the_fermi_level_per_eV_per_atom_of_its_element": {"Nb 4d": 1.42, "Fe 3d": 0.52, "Co 3d": 1.15, "Al 3p": 0.26}}, "structure": {"cell": {"a": 4.838, "c": 7.752}, "sites": [["Nb", "1a", 0, 0, 0], ["Nb", "1a", 0, 0, 0.3809], ["Nb", "1b", "1/3", "2/3", 0.506], ["Fe", "1c", "2/3", "1/3", 0.426], ["Fe", "1c", "2/3", "1/3", 0.9483], ["Fe", "3d", 0.8344, 0.1656, 0.6913], ["Co", "3d", 0.4939, 0.5061, 0.188], ["Al", "1b", "1/3", "2/3", 0.8822]], "relaxed_in": "r²SCAN", "starting_structure": "a calculated one, made by putting other elements into a structure from the Materials Project or the Crystallography Open Database and relaxing it with the learned potential PET-OMat"}, "ground_state": {"method": "r²SCAN", "program": "our DFT code", "energy_above_hull_meV_per_atom": 118, "magnetic_order": "ferrimagnetic"}, "notes_on_the_results": {"notes": ["Within 1.5 eV of the Fermi level the density of states, per eV and atom and averaged over about 0.1 eV, is highest (1.50) at −1.25 eV. Within 1.5 eV of the Fermi level it is lowest (0.71) at −0.65 eV."]}, "run_times": {"this_property": ["Our DFT code, r²SCAN single point with density of states (12 atoms, 405 k-points, 2,304-point k-mesh for the density of states, spin-polarised): 1.9 min on 16 vCPUs (AMD EPYC)."]}}